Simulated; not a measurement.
{"formula": "Na3Sc2PuSe6", "space_group": "C2/m", "property": "band gap", "method": {"name": "HSE06, without phonons or spin–orbit coupling", "program": "dft", "known_error": "We have no test on such magnets, and in our tests on four magnetic dioxides of actinides HSE06 missed the measured gap by 0.3 eV on average."}, "notes": ["The least direct gap is taken within one spin.", "Spin–orbit coupling, which is left out, splits a partly filled f shell, and may change this gap markedly.", "Coordinates of k are in the reciprocal axes of the conventional cell.", "The remaining notes are on the crystal's structure and ground state.", "A partly filled 5f shell has several states in r²SCAN, and a calculation can end in one that is up to 0.1 eV per atom above the lowest, with another gap and another ranking of the magnetic orders.", "r²SCAN puts the filled 5f levels of plutonium too high and the empty ones too low, so the real gap may be much wider than r²SCAN's.", "r²SCAN can choose the wrong magnetic order, or give one to a crystal that really has none."], "caution": "The crystal's structure or ground state is in some doubt; see the notes after the results.", "values": {"band_gap_eV": 1.91, "gap_type": "indirect", "valence_top_at": "Γ", "conduction_bottom_at": "zone-boundary point k = (0.5, 0.5, −0.5)", "least_direct_gap_eV": 2.56, "least_direct_gap_at": "Γ", "band_gap_with_spin_orbit_eV": null}, "structure": {"cell": {"a": 6.977, "b": 12.16, "c": 7.271, "beta": 108.89}, "sites": [["Na", "2a", 0, 0, 0], ["Na", "4g", 0, 0.337, 0], ["Sc", "4h", 0, 0.1674, 0.5], ["Pu", "2d", 0, 0.5, 0.5], ["Se", "4i", 0.2242, 0, 0.724], ["Se", "8j", 0.2499, 0.3244, 0.7238]], "relaxed_in": "r²SCAN", "starting_structure": "a calculated one from the Alexandria database"}, "ground_state": {"method": "r²SCAN", "program": "dft", "energy_above_hull_meV_per_atom": 11, "band_gap_eV": 0.87, "band_gap_with_spin_orbit_eV": 0.8, "magnetic_order": "ferromagnetic", "kind_of_order_is_decided_in_this_method": false}, "notes_on_the_results": {"notes": ["Both edges belong to the majority spin.", "HSE06 with spin–orbit coupling isn't set up here for magnets. The change that the coupling makes in r²SCAN would leave a gap of 1.84 eV, but what it does to this partly filled shell there needn't hold in HSE06.", "The remaining notes are on the crystal's structure and ground state.", "The ground state's moments on plutonium are the spins alone, without the orbital moments that spin–orbit coupling brings. The real moments on plutonium, and their order, may be quite different, or they may vanish.", "The magnetic order is undecided, since the lowest states are too close to rank with confidence.", "The gap depends on the order: in r²SCAN and on the same k-points, another state, with opposed spins and no net moment, has a gap that is 0.10 eV wider."]}, "run_times": {"this_property": ["HSE06 single point with band energies, 2 runs (12 atoms, 3×3×3 k-mesh, bands at 7 k-points, spin-polarised): 7.9 to 31 min each on 16 vCPUs.", "PBEsol+U single point, 2 runs (12 atoms, 12 k-points, spin-polarised): 19 to 32 s each on 4 vCPUs (Intel Xeon).", "PBEsol+U search for the lowest filling of the orbitals (12 atoms, 12 k-points, spin-polarised, light settings): 3.5 min on 4 vCPUs (Intel Xeon).", "Together these used 11 vCPU-hours."]}}